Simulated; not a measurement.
{"formula": "HS2IO8", "space_group": "P2_1/c", "property": "effective masses", "method": {"name": "r²SCAN+rVV10 without spin–orbit coupling or phonons, as the bare bands' conductivity masses, averaged over each edge's carriers at 300 K", "program": "The DFT code and BoltzTraP2 26.3.1"}, "notes": ["A carrier's mass is the harmonic mean over directions.", "The distance to the next band is the least at one k-point, among the states within 0.1 eV of the edge.", "Spin–orbit coupling on its heavy atoms can change the masses markedly.", "Values are capped at 50 mₑ. A heavier mass is only rough, and the interpolation's noise can make it far too light.", "Coordinates of k are in the reciprocal axes of the conventional cell.", "The remaining notes are on the crystal's structure and ground state.", "The gap in r²SCAN+rVV10 is typically 20 to 30% too narrow, by our tests."], "caution": "Some of these results are doubtful; see the notes after them.", "values": {"electron_mass_mₑ": 3.5, "electron_masses_by_direction_mₑ": {"along b": 1.2, "at 16° from [10−1]": 36, "at 3° from [101]": "over 50"}, "electron_density_of_states_mass_mₑ": 8.4, "effective_density_of_conduction_states_at_300_K_per_cm3": 6.1e+20, "conduction_bottom_at": "near k = (0.46, 0.46, −0.02)", "distance_to_the_next_conduction_band_eV": 0.0, "hole_mass_mₑ": 5.0, "hole_masses_by_direction_mₑ": {"along b": 2.0, "along c": 10, "normal to the bc plane": "over 50"}, "hole_density_of_states_mass_mₑ": 6.4, "effective_density_of_valence_states_at_300_K_per_cm3": 4.1e+20, "valence_top_at": "zone-boundary point k = (0.5, 0, 0)", "distance_to_the_next_valence_band_eV": 0.0}, "structure": {"cell": {"a": 11.645, "b": 6.234, "c": 9.347, "beta": 106.28}, "sites": [["H", "4e", 0.0908, 0.1802, 0.3169], ["S", "4e", 0.1124, 0.5114, 0.3731], ["S", "4e", 0.3888, 0.0993, 0.3186], ["I", "4e", 0.3344, 0.5848, 0.2559], ["O", "4e", 0.0152, 0.0428, 0.1805], ["O", "4e", 0.1404, 0.229, 0.9007], ["O", "4e", 0.1572, 0.5682, 0.2324], ["O", "4e", 0.1804, 0.6244, 0.5003], ["O", "4e", 0.2982, 0.5624, 0.8266], ["O", "4e", 0.3164, 0.229, 0.703], ["O", "4e", 0.4465, 0.2057, 0.4552], ["O", "4e", 0.469, -0.0044, 0.2398]], "relaxed_in": "r²SCAN+rVV10", "starting_structure": "a calculated one from the Materials Project"}, "ground_state": {"method": "r²SCAN+rVV10", "program": "dft", "energy_above_hull_meV_per_atom": 0, "magnetic_order": "none"}, "notes_on_the_results": {"notes": ["Electrons, whose edge lies at a point near k = (0.46, 0.46, −0.02): 1.21 mₑ along b, 36.4 at 16° from [10−1] and 68 at 3° from [101], with a harmonic mean of 3.47. Their density-of-states mass, with all bands and valleys, is 8.35 mₑ. At the edge's own wavevector, the next band lies 0.03 eV higher. Among the states within 0.1 eV of the edge, that vertical distance falls to zero.", "Holes, whose edge lies at the zone-boundary point k = (0.5, 0, 0): 2.00 mₑ along b, 10.2 along c and 180 normal to the bc plane, with a harmonic mean of 4.98. Their density-of-states mass, with all bands and valleys, is 6.39 mₑ. At the edge's own wavevector, the next band lies 0.12 eV lower. Among the states within 0.1 eV of the edge, that vertical distance falls to zero."], "on_the_method": {"known_error": "We have no test on bands as narrow as its electrons' and holes', whose masses depend strongly on the functional, and whose real carriers often hop as small polarons."}}, "run_times": {"this_property": ["r²SCAN+rVV10 single point with band energies, 6 runs (48 atoms, 18 k-points): from 11 s (bands at 1 k-point) to 1.8 min (bands at 320 k-points) on 16 vCPUs (AMD EPYC), summing to 7.0 min.", "BoltzTraP2, band interpolation and Boltzmann transport (48 atoms, 10 bands, 443 irreducible k-points): 6 s on 4 vCPUs (Intel Xeon).", "Together these used 1.9 vCPU-hours."]}}